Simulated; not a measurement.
{"formula": "La6In2O", "space_group": "Fm-3m", "property": "relaxed structure and formation energy", "method": {"name": "r²SCAN", "program": "dft", "known_error": "On alloys and other crystals with few anions or none in our tests, it missed measured formation enthalpies by 0.05 eV per atom and volumes by 1.5% on average. Its competing phases and elements may have used one too. Put on one zero, their energies agreed within 0.13 meV per atom in nine of ten, but about one magnetic run in fifty ended in another state."}, "notes": ["A learned potential took the relaxation's first steps, and DFT finished it. No distortion of lower symmetry was looked for, except any that an order of spins or orbitals brings, so the crystal may be unstable against one.", "The hull is built from a list of measured and predicted phases of these elements, in the same method. Most of those were relaxed by a learned potential and then loosely by DFT, which in a few left the potential's cell as it was.", "The states at the Fermi level are averaged over about 0.1 eV.", "The formation energy is relative to double hcp La, tetragonal In and O₂ molecules.", "Our list of phases has no other structure of this formula, so none was compared."], "caution": "Some of these results are doubtful; see the notes after them.", "structure": {"cell": {"a": 10.27}, "sites": [["La", "24e", 0.2466, 0, 0], ["In", "8c", 0.25, 0.25, 0.25], ["O", "4a", 0, 0, 0]], "relaxed_in": "r²SCAN", "before_relaxation": {"source": "a calculated one from the Alexandria database", "space_group": "Fm-3m", "cell": {"a": 10.269}, "sites": [["La", "24e", 0.2462, 0, 0], ["In", "8c", 0.25, 0.25, 0.25], ["O", "4a", 0, 0, 0]]}}, "values": {"formation_energy_eV_per_atom": -0.967, "energy_above_hull_meV_per_atom": 93, "cohesive_energy_eV_per_atom": 4.44, "band_gap_eV": 0.0, "states_at_fermi_level_per_eV_per_atom": 0.77, "unenhanced_sommerfeld_coefficient_mJ_per_K2_per_mol_of_atoms": 1.81, "density_g_per_cm3": 6.62, "volume_Å3_per_atom": 30.08, "magnetic_order": "antiferromagnetic", "kind_of_order_is_decided_in_this_method": true, "net_moment_μB_per_formula_unit": 0.0, "dimensions_of_bonding": 3, "is_polar": false, "nearest_neighbours_Å": {"La–O": 2.53, "La–In": 3.63}, "neighbours": {"La": "1 O at 2.53 Å, 8 La (4 at 3.58 and 4 at 3.68 Å) and 4 In at 3.63 Å", "In": "12 La at 3.63 Å [cuboctahedron]", "O": "6 La at 2.53 Å [OLa₆ octahedron]"}, "lowest_mixture_of_other_formulas": [{"formula": "La3InO", "space_group": "Pm-3m", "share_of_atoms": 0.556, "formation_energy_eV_per_atom": -1.595, "structure_is_by_analogy": true}, {"formula": "La3In", "space_group": "P6_3/mmc", "share_of_atoms": 0.444, "formation_energy_eV_per_atom": -0.392, "structure_is_by_analogy": true}], "energy_above_that_mixture_meV_per_atom": 93}, "notes_on_the_results": {"notes": ["The La₃In in the mixture lies 6 meV per atom below a measured form, which is in space group Pm-3m (COD 1538828).", "Only some starts reach its moments, and DFT often gives such a metal moments that the real one lacks, so this one's may not be real."]}, "run_times": {"relaxation_and_ground_state": ["The learned potential PET-MAD, first guess at the structure, which DFT may not use (9 atoms): 15 s on 4 vCPUs (AMD EPYC).", "r²SCAN single point, 12 runs: from 4 s (9 atoms, 5×5×5 k-mesh, light settings) to 71 s (9 atoms, 5×5×5 k-mesh, spin-polarised, light settings) on 4 vCPUs, summing to 4.2 min.", "r²SCAN single point (9 atoms, 7×7×7 k-mesh, spin-polarised): 41 s on 16 vCPUs (Intel Xeon).", "r²SCAN relaxation (9 atoms, 5×5×5 k-mesh, spin-polarised, 5 steps): 18 s on 4 vCPUs (Intel Xeon 6975P-C).", "r²SCAN relaxation (9 atoms, 7×7×7 k-mesh, spin-polarised, 4 steps): 5 s on one H100 GPU.", "r²SCAN single point with band energies (9 atoms, 7×7×7 k-mesh, bands at 101 k-points, spin-polarised): 6.0 min on 4 vCPUs (Intel Xeon Platinum 8488C).", "Together these used 54 vCPU-minutes and 5 s of an H100."]}}